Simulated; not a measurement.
{"formula": "C9H12CuN4O6", "space_group": "P-1", "property": "magnetic ground state among collinear orders", "method": {"name": "r²SCAN+rVV10", "program": "dft", "known_error": "On insulators without a U in our tests, it told rightly whether a magnet has a net moment or is an antiferromagnet in 124 of 135, missed measured ordered moments by 0.4 μB on average, and gave an order to 9 of 22 that really have none. Its competing phases and elements may have used any of our builds. Put on one zero, their energies agreed within 0.13 meV per atom in nine of ten, but about one magnetic run in fifty ended in another state."}, "notes": ["The moments are spins alone, and a site's is that within a sphere whose radius is about 0.4 of its atom's shortest bond.", "A label such as O1 counts that element's sites, in the structure's order.", "r²SCAN binds monovalent Cu in oxides too weakly against divalent Cu and the metal, by about 0.1 eV for each Cu atom in our test against measurement. So it makes Cu₂O unstable against CuO and Cu, though the real one is stable.", "Without a U, the gap in r²SCAN+rVV10 of a compound with moments on an open d shell can be several times too narrow."], "caution": "Some of these results are doubtful; see the notes after them.", "structure": {"cell": {"a": 7.769, "b": 9.419, "c": 9.493, "alpha": 116, "beta": 100.87, "gamma": 96.16}, "sites": [["Cu", "2i", 0.1269, 0.2797, 0.0461], ["C", "2i", -0.0168, 0.5143, 0.3079], ["C", "2i", 0.0418, 0.6637, 0.439], ["C", "2i", 0.0708, 0.9389, 0.2626], ["C", "2i", 0.194, 0.8248, 0.1864], ["C", "2i", 0.2737, 0.5707, 0.3579], ["C", "2i", 0.3438, 0.8488, 0.5944], ["C", "2i", 0.3733, 0.8207, 0.8495], ["C", "2i", 0.3947, 0.2042, 0.2556], ["C", "2i", 0.5038, 0.7838, 0.9377], ["O", "2i", 0.0821, 0.0867, 0.8327], ["O", "2i", 0.1216, 0.7133, 0.0405], ["O", "2i", 0.1266, 0.0461, 0.4049], ["O", "2i", 0.2768, 0.4449, 0.9813], ["O", "2i", 0.3488, 0.8469, 0.265], ["O", "2i", 0.3632, 0.2898, 0.6902], ["N", "2i", 0.1289, 0.4573, 0.2584], ["N", "2i", 0.2255, 0.6979, 0.4687], ["N", "2i", 0.3522, 0.2306, 0.1289], ["N", "2i", 0.44, 0.8284, 0.7281], ["H", "2i", 0.026, 0.2488, 0.4886], ["H", "2i", 0.1519, 0.5549, 0.7535], ["H", "2i", 0.2237, 0.5367, 0.9908], ["H", "2i", 0.2438, 0.8463, 0.8632], ["H", "2i", 0.2616, 0.9374, 0.6384], ["H", "2i", 0.3005, 0.3955, 0.8739], ["H", "2i", 0.2818, 0.1934, 0.6003], ["H", "2i", 0.313, 0.2071, 0.3366], ["H", "2i", 0.4098, 0.5685, 0.3484], ["H", "2i", 0.4408, 0.8909, 0.5446], ["H", "2i", 0.4698, 0.2532, 0.7218], ["H", "2i", 0.5044, 0.7682, 0.0435]], "relaxed_in": "r²SCAN+rVV10", "starting_structure": "a measured one from the Crystallography Open Database"}, "values": {"magnetic_order": "ferromagnetic", "kind_of_order_is_decided_in_this_method": false, "net_moment_μB_per_formula_unit": 1.0, "magnetisation_T": 0.039, "site_moments_μB": {"Cu": 0.68, "O1": 0.06, "O2": 0.06, "N1": 0.05, "N3": 0.05}, "list_of_orders": [{"order": "spins opposed in none of the Cu–Cu pairs at 5.05 Å, none at 5.12 Å, all at 7.18 Å and none at 8.35 Å", "energy_meV_per_magnetic_atom": -0.1}, {"order": "spins opposed in all of the Cu–Cu pairs at 5.05 Å, none at 5.12 Å, all at 7.18 Å and all at 8.35 Å", "energy_meV_per_magnetic_atom": 0.0}, {"order": "spins opposed in none of the Cu–Cu pairs at 5.05 Å, none at 5.12 Å, none at 7.18 Å and all at 8.35 Å", "energy_meV_per_magnetic_atom": 0.0}, {"order": "spins opposed in all of the Cu–Cu pairs at 5.05 Å, all at 5.12 Å, all at 7.18 Å and none at 8.35 Å", "energy_meV_per_magnetic_atom": 0.0}, {"order": "parallel spins", "energy_meV_per_magnetic_atom": 0}]}, "ground_state": {"method": "r²SCAN+rVV10", "program": "dft", "energy_above_hull_meV_per_atom": 192}, "notes_on_the_results": {"notes": ["By their coarse meshes of k-points, the list's energies can be several meV off.", "The lowest orders that were compared lie within 1 meV per magnetic atom of each other, so in this method the crystal would order only below about 10 K, if at all, unless other pairs of spins couple more strongly.", "Its volume ends 8% smaller than in the measured structure from which it began. The calculation leaves out thermal and zero-point expansion.", "The magnetic order is undecided, since the lowest states are too close to rank with confidence. One of them has opposed spins and no net moment, and the values are for another.", "This is the lowest state found from 22 collinear starts. The list's distances and energies, per Cu, are from rougher runs with fewer k-points, on the structure relaxed from parallel spins. The differences below zero are too small for those runs to tell, and the lowest had no final run. The list leaves out further states, from 0.0 up."]}}